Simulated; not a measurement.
{"fragment": "H2", "formula": "H2", "face": "hexagonal MoSi₂(10-11)", "about": "Part of a network of reactions for the thermal atomic layer deposition of MoSi2 on itself. The slab was cut from the crystal at rev-vdW-DF2's lattice (a = 4.612, c = 6.600 Å), and is 6.8 Å thick, with its lowest 45% of atoms held and Si outermost. In rev-vdW-DF2 it had the lowest surface energy, by only 0.7%, of 24 endings of 6 low-index faces that aren't polar, each in its smallest cell, at chemical potentials midway between those of the film's equilibria with its two neighbouring solids. In rev-vdW-DF2's tests of this slab with Cl, CO and an adatom, a finer k-mesh than the energies' moved an energy of adsorption by up to 0.02 eV (1.5%), a wider cell (where the site was the same) by 0.02 eV (1.3%), and more held layers by 0.03 eV (2.0%), where the percentages are of those energies' mean size. The solid MoSi2 of a cycle's reactions is the usual form, against which this one's static energy is +0.028 eV an atom in rev-vdW-DF2. The film is taken to be this form of the crystal, though it may grow in another, or be amorphous.", "method": "Plane-wave PAW DFT. rev-vdW-DF2 made the structures and vibrations, from starts that learned potentials proposed, and r²SCAN+rVV10, optB88-vdW and RPBE are single points on those structures. optB88-vdW is close kin to rev-vdW-DF2, so their agreement shows little, and RPBE has no dispersion, so it binds large fragments too weakly. A star marks what is adsorbed. Each fragment is alone in its cell on a clean face, where a film that grows is crowded and rough. Energies are electronic, with no zero-point energy unless they say so. The slab is Mo18Si42, with its lowest 27 atoms held, in a cell of 1.07 nm² by 22.5 Å, with a dipole correction. Its k-mesh is 2×2 shifted for structures and 3×3 for energies, which are extrapolated from a Gaussian smearing of 0.2 eV. Each energy had a search for lower electronic states. rev-vdW-DF2's also tested for a magnet, and the other methods have spin only where it found one. Free molecules and solids were relaxed in rev-vdW-DF2 too, in cells and meshes of their own, and each method has one cutoff for them and the slab. Atoms count as bonded within 1.22 times the sum of their covalent radii plus 0.1 Å, and hollows of different stacking aren't told apart. Wavenumbers are with the slab held still, so by the reduced mass the stretch of a bond to one of its atoms is too low, by up to about half where that atom is much the lighter.", "search": "The learned potential PET-MAD relaxed 40 starts, which were made by bringing the free molecule down onto the face, so a form that lies behind a barrier isn't among them. It then tried 16 changes to the lowest. Another learned potential relaxed 48 more starts. DFT relaxed 5 of the proposed structures.", "known_errors": ["Against 9 binding energies of H, O and small molecules on Ru, Rh and Ir, derived from measurements, the mean absolute error was 0.33 eV (29% of the mean size) in rev-vdW-DF2, 0.49 (43%) in r²SCAN+rVV10, 0.33 (29%) in optB88-vdW and 0.29 (25%) in RPBE. In rev-vdW-DF2, all of them were too strong. RPBE's error is mostly that of NH₃ and two alkanes, which it binds too weakly or not at all. In rev-vdW-DF2, 7 differences between them of over 0.2 eV (0.61 on average) were 25% off, and 100% had the right sign. So rev-vdW-DF2 missed our pass mark (0.2 eV and 25%, with differences under 50% off and 85% right in sign). Trends between faces are barely tested. No measured case had a halogen, a precursor or a large ligand, or was on Mo or a compound.", "A random 75 early fragments were searched again, about three times as hard and from another seed. In rev-vdW-DF2 that found a state over 0.1 eV lower (3% of a mean formation energy) in 6 of them, by at most 0.8 eV. The larger ones among them had had about 50 to 65 starts on PET-MAD, where later ones have 112."], "adsorption_energy_eV": {"reaction": "H2(g) → H2*", "rev-vdW-DF2": -0.06, "r²SCAN+rVV10": -0.05, "optB88-vdW": -0.08, "RPBE": 0.01, "range": "0.09 eV, of values near zero (0.03 eV without RPBE)", "signs": "too near zero to tell"}, "desorption": {"about": "Whole, by detailed balance with an ideal gas, assuming that every collision sticks with no barrier, on 15 sites a nm². It may react sooner. The adsorbate's atoms vibrate harmonically on a rigid slab, with imaginary modes and those under 50 cm⁻¹ raised to that, which understates the entropy of what is loosely bound.", "°C": [200, 300, 400], "rev-vdW-DF2_zero_point_change_on_adsorbing_eV": 0.03, "free_energy_of_adsorption_at_10_Pa_eV": {"rev-vdW-DF2": [0.62, 0.75, 0.87], "r²SCAN+rVV10": [0.62, 0.75, 0.88], "optB88-vdW": [0.6, 0.73, 0.86]}, "log10_rate_constant_per_s": {"rev-vdW-DF2": [11.3, 11.3, 11.2], "r²SCAN+rVV10": [11.4, 11.3, 11.3], "optB88-vdW": [11.2, 11.1, 11.1], "range": [0.2, 0.2, 0.2]}, "unbound_at_this_structure_or_too_weakly_bound_for_a_rate_in": ["RPBE"]}, "in_rev-vdW-DF2": {"bonded": "no bond to the slab", "bonds_to_the_slab_Å": "none, and the nearest contact is 3.58 Å", "own_bonds_Å": {"H1–H2": 0.75}, "bader_charge_e": -0.01, "bader_charges_e": {"H1": -0.01, "H2": -0.0}, "work_function_eV": {"clean": 5.07, "with_it": 5.06}, "largest_move_of_a_slab_atom_Å": 0.0, "wavenumbers_cm-1": "19i 73 109 124 139 4267", "structure_Å": "H1 0.00 0.00 2.28; H2 0.15 -0.31 2.95"}, "run_times": ["a search for a fragment's poses with the learned potential PET-MAD (62 atoms): 110 s on 16 vCPUs (AMD EPYC).", "relaxations with a learned potential, and not DFT (62 atoms): 4 s on one shared H100.", "rev-vdW-DF2 relaxation of a slab, 6 runs (60 to 62 atoms): 35 to 207 s each on 16 vCPUs (AMD EPYC, Intel Xeon).", "rev-vdW-DF2 single point on a slab, with a search for lower electronic states, 3 runs (60 to 62 atoms): 17 to 202 s each on 16 vCPUs (AMD EPYC, Intel Xeon).", "r²SCAN+rVV10 single point on a slab, with a search for lower electronic states, 2 runs (60 to 62 atoms): 61 to 147 s each on 16 vCPUs (AMD EPYC, Intel Xeon).", "optB88-vdW single point on a slab, with a search for lower electronic states, 2 runs (60 to 62 atoms): 60 to 101 s each on 16 vCPUs (Intel Xeon).", "RPBE single point on a slab, with a search for lower electronic states, 2 runs (60 to 62 atoms): 22 to 34 s each on 16 vCPUs (Intel Xeon).", "rev-vdW-DF2 force constants of an adsorbate by finite differences in the DFT code (62 atoms): 126 s on 16 vCPUs (AMD EPYC)."]}